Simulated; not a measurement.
{"material": "amorphous SiO₂/largely crystalline HfO₂ with an oxide layer of 75% Zr and 25% Dy", "family": "dipole layers between amorphous silica and largely crystalline hafnia", "design": {"dopant": "Dy", "codopant": "Zr", "share": 75}, "added_cations_1e14_per_cm2": {"Dy": 1.81, "Zr": 5.44}, "method": "Learned potentials made this structure. NEP89 quenched the two films, and PET-MAD relaxed them, and then, with every mass set to 25 u, melted the middle of the stack at 5000 K, held it at 3200 K for 4.5 ps, cooled it to 1400 K in 9 ps and then to 100 K, and relaxed it. r²SCAN in our DFT code at 500 eV (PAW, Γ point, dipole correction) then relaxed it for up to 12 steps, towards 0.12 eV/Å. Atoms tagged 0 stayed where the potentials put them, and those tagged 2 moved as one body. The undoped stacks' and crystalline oxides' values were calculated beforehand in our DFT code, with the same PAW files. A threshold shift is the vacuum step of a blank, which is the same stack with a layer of HfO₂, less this stack's. The learned potential is poor for open 4f shells, so it melted Y in place of Dy, and only the DFT relaxation tells the two apart. There Dy is trivalent, with its 4f electrons held in the core, so their levels are left out of the gap.", "check_against_measurements": "This method missed its check: for six elements, differences between mean shifts were 0.32 V off, where 0.25 was allowed and predicting no change gives 0.44. That supports a large change's direction, and not its size. The other quantities are unchecked. Measured with Dy alone, in other stacks: about −0.25 V from a 1 nm cap, of which an unknown share reached the interface (Van Elshocht et al., Journal of Vacuum Science and Technology B 27, 209, 2009). No measured shift was compared for Zr.", "limits": "There is no silicon channel, gate metal or fixed charge, and the layer was put at the interface by hand. The potentials have no explicit long-range electrostatics. PET-MAD's energies favour large dipoles more than r²SCAN's do, so it probably exaggerates differences between layers. The slab's free faces can set its gap. The melt's height is fixed by an assumed volume for each oxide, which the added thickness mostly repeats.", "note": "This is one small glass. Its step scatters from glass to glass by 0.6 to 1.2 V, depending on the layer, so only the mean of many is a prediction. A state's shares are as our DFT code divides it among the atoms, and another division would give other shares.", "caution": "Some of these results are doubtful; see the notes after them.", "zero_of_the_shifts": "The blank only adds HfO₂ to HfO₂, which should shift nothing, yet its vacuum step lies 0.26 ± 0.05 V from that of the stack with no layer, for an unknown cause. So the zero of these shifts is unsure by about that much, and those from the blank were mostly more negative than the measured ones. This layer's mean shift is negative from the blank and positive from the stack with no layer, so the calculation doesn't show which way it moves a threshold.", "threshold_shift_of_all_cells_V": {"mean": -0.199, "standard_error": 0.063, "cells": 128, "mean_from_the_stack_with_no_layer": 0.065}, "r2SCAN": {"vacuum_step_hafnia_less_silica_eV": -1.527, "slab_gap_eV": 4.197, "highest_filled_state_shares": {"Si": 0.01, "O": 0.96, "Hf": 0.02, "Zr": 0.01, "Dy": 0.0}, "lowest_empty_state_shares": {"Si": 0.0, "O": 0.39, "Hf": 0.6, "Zr": 0.0, "Dy": 0.0}, "threshold_shift_V": 0.122, "largest_force_left_eV_per_angstrom": 0.083, "dopants": {"Dy": {"effective_coordination_number": 6.59, "oxygen_bond_angstrom": 2.363, "share_of_its_oxygens_on_Si": 0.92, "share_of_its_oxygens_on_Hf": 0.08}, "Zr": {"effective_coordination_number": 5.31, "oxygen_bond_angstrom": 2.102, "share_of_its_oxygens_on_Si": 0.45, "share_of_its_oxygens_on_Hf": 0.55}}, "Si_O_Si_bridges": 38, "oxygens_on_one_Si": 20, "O_O_bonds": 0}, "structure_from_the_learned_potentials": {"cell_angstrom": [10.5, 10.5, 29.0], "elements": "Si O Si O O Si Si O Si O O O O Si O Si O O O O Si O Si O O Si Si Si O O O O Si O O Si O O O Si O O O Si O Si O O O O O O O Si Si O O O O O O O Si Si Si O Si O O Si O O O Hf O O O Hf Hf O Hf O O O O O O O O O O Hf O O O Hf O O O Hf O O O O O Hf O O O Hf O Hf O Hf Hf O Hf O O O O O Hf Hf O Hf Hf O O O Hf O Hf Hf O O Hf O O O Hf O Hf Hf Zr O O O O Zr O O O O Zr Dy O O O O O Zr Zr Zr O O Dy", "tags": "00001100011011111111101000011110101011010100110101001100111000000000110012211121221212212221111111212211222122122122121112221111221221122122211111111111111111111111111", "positions_angstrom": [[4.75, 7.036, 8.576], [2.42, 5.132, 5.831], [0.911, 1.338, 6.096], [9.968, 1.146, 5.326], [4.281, 9.796, 17.8], [7.213, 5.534, 9.236], [4.015, 5.354, 6.208], [6.361, 6.863, 8.786], [9.177, 10.267, 5.76], [10.042, 7.841, 9.684], [4.882, 5.671, 12.226], [8.077, 5.046, 7.929], [6.089, 3.574, 13.744], [4.166, 1.044, 11.088], [8.399, 5.552, 10.379], [9.339, 8.286, 11.132], [3.114, 4.579, 10.265], [8.245, 9.434, 10.812], [4.577, 1.116, 9.515], [1.956, 8.817, 9.551], [1.754, 4.74, 9.331], [4.184, 5.686, 7.817], [4.469, 5.42, 10.692], [8.884, 2.545, 8.041], [4.571, 6.675, 5.42], [6.017, 2.934, 6.183], [1.333, 4.062, 6.424], [4.354, 9.465, 13.006], [0.147, 8.807, 12.044], [8.025, 7.146, 16.488], [2.588, 0.666, 11.154], [9.097, 10.41, 7.4], [1.93, 4.327, 14.602], [2.568, 8.235, 5.439], [4.992, 10.272, 11.745], [8.727, 3.839, 7.068], [8.482, 1.292, 12.066], [7.109, 1.057, 9.658], [7.56, 3.459, 5.979], [7.58, 5.964, 15.508], [10.188, 4.301, 6.431], [9.078, 3.993, 12.177], [1.618, 2.688, 5.59], [0.97, 7.788, 8.792], [1.558, 6.29, 8.897], [8.309, 0.554, 10.667], [4.386, 8.223, 7.516], [0.306, 6.01, 11.849], [6.209, 0.022, 7.435], [9.722, 0.802, 9.836], [0.701, 8.116, 7.257], [10.209, 9.089, 5.239], [0.361, 4.224, 10.04], [4.59, 2.929, 13.538], [6.171, 10.5, 5.805], [0.667, 1.459, 7.695], [8.646, 7.316, 12.258], [4.449, 2.353, 12.014], [4.182, 6.928, 10.064], [5.818, 1.536, 5.344], [7.659, 10.104, 5.229], [1.819, 3.884, 7.946], [4.148, 8.184, 5.894], [5.887, 1.155, 8.545], [1.2, 8.951, 5.953], [4.926, 4.071, 5.791], [9.696, 1.158, 8.285], [5.078, 9.391, 5.304], [8.305, 2.239, 14.946], [9.854, 4.94, 11.11], [1.77, 10.483, 5.965], [5.759, 2.565, 7.754], [1.369, 2.336, 18.134], [4.275, 2.463, 23.346], [0.275, 9.467, 21.758], [6.484, 5.958, 18.274], [5.95, 4.796, 10.088], [2.76, 0.764, 18.305], [6.941, 7.713, 22.244], [4.154, 0.7, 19.877], [4.278, 5.962, 23.345], [3.132, 0.714, 23.768], [9.037, 5.58, 18.838], [5.574, 7.712, 23.716], [2.502, 0.414, 16.258], [0.277, 5.965, 21.758], [5.525, 9.466, 21.76], [1.135, 4.228, 19.933], [0.322, 4.213, 23.713], [8.051, 2.463, 21.955], [8.053, 5.963, 21.953], [0.102, 2.276, 19.623], [6.645, 7.702, 20.158], [4.721, 1.837, 14.761], [3.889, 5.816, 17.926], [5.074, 5.956, 19.652], [7.365, 4.49, 16.262], [4.184, 7.828, 19.5], [8.381, 4.213, 23.766], [7.673, 4.229, 18.312], [5.522, 2.464, 21.759], [3.133, 7.714, 23.767], [1.747, 5.948, 14.258], [1.472, 7.746, 20.186], [0.272, 2.462, 21.755], [9.527, 2.462, 23.343], [3.131, 4.214, 23.771], [9.46, 0.48, 19.56], [5.573, 4.212, 23.715], [9.529, 9.462, 23.346], [6.692, 0.807, 19.969], [9.526, 5.962, 23.343], [0.325, 0.714, 23.715], [5.445, 9.549, 19.577], [1.69, 4.213, 22.242], [2.803, 9.464, 21.956], [6.519, 2.485, 15.63], [5.525, 5.963, 21.758], [0.157, 0.715, 14.15], [3.566, 8.036, 15.984], [6.654, 4.09, 20.076], [8.383, 0.715, 23.77], [4.277, 9.464, 23.345], [6.94, 0.713, 22.245], [9.026, 2.736, 18.505], [0.287, 6.151, 19.612], [7.835, 7.482, 18.439], [4.04, 4.176, 19.845], [2.8, 2.464, 21.957], [2.804, 5.962, 21.956], [5.229, 2.444, 19.594], [5.573, 0.715, 23.717], [1.69, 0.713, 22.241], [0.593, 10.183, 15.707], [0.345, 8.392, 14.904], [8.052, 9.464, 21.962], [1.692, 7.713, 22.242], [1.525, 9.379, 18.05], [8.383, 7.71, 23.77], [0.324, 7.715, 23.714], [6.939, 4.213, 22.242], [1.44, 6.156, 18.028], [0.308, 9.458, 19.653], [2.604, 4.175, 18.122], [4.419, 10.204, 15.687], [3.305, 10.335, 13.85], [3.414, 4.015, 13.869], [8.801, 5.782, 14.405], [9.513, 0.069, 16.893], [10.368, 6.907, 13.665], [6.334, 0.557, 16.246], [7.079, 9.372, 18.273], [0.7, 3.476, 14.036], [1.49, 0.694, 20.092], [9.607, 2.259, 13.501], [4.101, 6.728, 14.2], [6.561, 2.51, 17.833], [3.891, 2.468, 17.993], [5.304, 8.836, 14.134], [2.262, 4.171, 16.177], [3.38, 8.236, 12.424], [1.961, 9.335, 11.432], [2.94, 7.678, 17.834], [7.988, 0.715, 18.011], [6.271, 6.198, 14.57], [9.562, 7.95, 19.324], [7.17, 5.33, 12.638]]}, "structure_after_r2SCAN": {"cell_angstrom": [10.5, 10.5, 29.0], "elements": "Si O Si O O Si Si O Si O O O O Si O Si O O O O Si O Si O O Si Si Si O O O O Si O O Si O O O Si O O O Si O Si O O O O O O O Si Si O O O O O O O Si Si Si O Si O O Si O O O Hf O O O Hf Hf O Hf O O O O O O O O O O Hf O O O Hf O O O Hf O O O O O Hf O O O Hf O Hf O Hf Hf O Hf O O O O O Hf Hf O Hf Hf O O O Hf O Hf Hf O O Hf O O O Hf O Hf Hf Zr O O O O Zr O O O O Zr Dy O O O O O Zr Zr Zr O O Dy", "tags": "00001100011011111111101000011110101011010100110101001100111000000000110012211121221212212221111111212211222122122122121112221111221221122122211111111111111111111111111", "positions_angstrom": [[4.75, 7.036, 8.576], [2.42, 5.132, 5.831], [0.911, 1.338, 6.096], [9.968, 1.146, 5.326], [4.096, 9.778, 17.486], [7.164, 5.504, 9.19], [4.015, 5.354, 6.208], [6.361, 6.863, 8.786], [9.177, 10.267, 5.76], [9.973, 7.768, 9.588], [4.788, 5.563, 12.134], [8.077, 5.046, 7.929], [5.939, 3.472, 13.524], [3.955, 0.982, 10.84], [8.32, 5.468, 10.346], [9.243, 8.216, 10.998], [3.027, 4.541, 10.243], [8.157, 9.366, 10.654], [4.467, 1.065, 9.316], [1.865, 8.792, 9.678], [1.68, 4.728, 9.311], [4.184, 5.686, 7.817], [4.386, 5.369, 10.603], [8.884, 2.545, 8.041], [4.571, 6.675, 5.42], [6.017, 2.934, 6.183], [1.333, 4.062, 6.424], [4.217, 9.324, 12.738], [0.014, 8.71, 11.968], [7.874, 7.12, 16.192], [2.36, 0.747, 10.907], [9.097, 10.41, 7.4], [1.801, 4.25, 14.344], [2.568, 8.235, 5.439], [4.722, 10.13, 11.429], [8.727, 3.839, 7.068], [8.332, 1.127, 12.07], [7.032, 1.077, 9.692], [7.56, 3.459, 5.979], [7.405, 5.921, 15.247], [10.188, 4.301, 6.431], [8.937, 3.809, 12.027], [1.618, 2.688, 5.59], [0.97, 7.788, 8.792], [1.526, 6.276, 8.883], [8.232, 0.484, 10.624], [4.386, 8.223, 7.516], [0.17, 5.867, 11.778], [6.209, 0.022, 7.435], [9.656, 0.803, 9.842], [0.701, 8.116, 7.257], [10.209, 9.089, 5.239], [0.278, 4.151, 9.947], [4.443, 2.829, 13.274], [6.171, 10.5, 5.805], [0.667, 1.459, 7.695], [8.514, 7.263, 12.118], [4.363, 2.258, 11.762], [4.147, 6.898, 10.037], [5.818, 1.536, 5.344], [7.659, 10.104, 5.229], [1.819, 3.884, 7.946], [4.148, 8.184, 5.894], [5.887, 1.155, 8.545], [1.2, 8.951, 5.953], [4.926, 4.071, 5.791], [9.696, 1.158, 8.285], [5.078, 9.391, 5.304], [8.186, 2.133, 14.896], [9.745, 4.796, 11.026], [1.77, 10.483, 5.965], [5.759, 2.565, 7.754], [1.146, 2.286, 17.795], [4.036, 2.432, 22.994], [0.036, 9.436, 21.406], [6.264, 5.923, 17.924], [5.892, 4.762, 10.024], [2.568, 0.745, 17.985], [6.702, 7.682, 21.891], [3.94, 0.665, 19.558], [4.038, 5.931, 22.993], [2.893, 0.683, 23.416], [8.812, 5.55, 18.53], [5.335, 7.681, 23.364], [2.357, 0.392, 15.932], [0.038, 5.934, 21.406], [5.286, 9.435, 21.407], [0.919, 4.193, 19.594], [0.083, 4.182, 23.36], [7.812, 2.432, 21.602], [7.814, 5.933, 21.6], [-0.122, 2.235, 19.278], [6.403, 7.652, 19.816], [4.55, 1.703, 14.464], [3.661, 5.787, 17.605], [4.86, 5.934, 19.306], [7.174, 4.448, 15.978], [3.962, 7.802, 19.157], [8.142, 4.183, 23.414], [7.467, 4.192, 18.004], [5.283, 2.434, 21.407], [2.894, 7.683, 23.415], [1.647, 5.873, 14.05], [1.265, 7.727, 19.812], [0.033, 2.431, 21.403], [9.288, 2.431, 22.99], [2.892, 4.183, 23.418], [9.241, 0.453, 19.257], [5.334, 4.181, 23.363], [9.29, 9.432, 22.994], [6.475, 0.779, 19.629], [9.287, 5.931, 22.991], [0.086, 0.684, 23.363], [5.235, 9.514, 19.239], [1.451, 4.183, 21.89], [2.564, 9.433, 21.604], [6.343, 2.424, 15.368], [5.286, 5.932, 21.406], [0.08, 0.599, 13.913], [3.362, 8.025, 15.697], [6.428, 4.068, 19.747], [8.144, 0.684, 23.418], [4.038, 9.433, 22.992], [6.701, 0.683, 21.892], [8.802, 2.689, 18.178], [0.067, 6.125, 19.265], [7.624, 7.445, 18.127], [3.82, 4.148, 19.518], [2.561, 2.433, 21.605], [2.565, 5.932, 21.604], [5.019, 2.411, 19.266], [5.334, 0.684, 23.365], [1.45, 0.682, 21.888], [0.451, 10.078, 15.517], [0.249, 8.286, 14.764], [7.813, 9.433, 21.61], [1.453, 7.682, 21.889], [1.292, 9.369, 17.668], [8.144, 7.68, 23.417], [0.085, 7.684, 23.362], [6.7, 4.182, 21.889], [1.2, 6.114, 17.672], [0.073, 9.438, 19.296], [2.392, 4.134, 17.845], [4.243, 10.169, 15.407], [3.03, 10.204, 13.423], [3.254, 3.896, 13.591], [8.638, 5.67, 14.177], [9.335, -0.032, 16.642], [10.206, 6.84, 13.5], [6.147, 0.506, 16.006], [6.886, 9.329, 17.972], [0.551, 3.415, 13.821], [1.275, 0.649, 19.744], [9.471, 2.159, 13.404], [3.899, 6.64, 13.974], [6.325, 2.498, 17.525], [3.68, 2.434, 17.681], [5.186, 8.899, 13.926], [2.14, 4.081, 15.905], [3.263, 8.047, 12.282], [1.814, 9.459, 11.559], [2.698, 7.631, 17.523], [7.78, 0.673, 17.674], [6.106, 6.175, 14.324], [9.349, 7.911, 19.009], [7.038, 5.234, 12.439]]}, "notes_on_the_results": {"known_limit": "Where our DFT code holds a lanthanide's 4f shell in the core, it uses pslibrary's PAW files with an added f projector. That projector was set by agreement with VASP, so a repeat in VASP isn't wholly independent. "}, "run_times": ["melt and quench of 2 cells with the learned potential PET-MAD, 64 runs (167 atoms): 2,020 to 5,222 s each on 4 vCPUs (AMD EPYC, Intel Xeon).", "r²SCAN relaxation in our DFT code, 128 runs (167 atoms): 122 to 805 s each on 16 vCPUs (AMD EPYC, Intel Xeon).", "HSE06 single point in our DFT code, 4 runs (167 atoms): 458 to 646 s each on 16 vCPUs (AMD EPYC)."]}